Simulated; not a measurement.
{"formula": "Mg3FeO4", "space_group": "C2/m", "property": "altermagnetism and spin splitting", "method": {"name": "r²SCAN+U (U = 2.5 eV on Fe)", "program": "dft", "known_error": "Its classing of a given order agreed with a second analysis for all 137 antiferromagnets in our tests, so it is as sure as the calculated order and structure."}, "notes": ["The remaining notes are on the crystal's structure and ground state.", "In our tests on oxides, the gap in r²SCAN with a U missed measured ones by 0.5 eV on average, and was about as often too wide as too narrow.", "r²SCAN+U can choose the wrong magnetic order, or give one to a crystal that really has none.", "With a U, an order of the d orbitals can distort a crystal far more than it really does."], "caution": "The crystal's structure or ground state is in some doubt; see the notes after the results.", "structure": {"cell": {"a": 5.986, "b": 8.556, "c": 2.986, "beta": 91.38}, "sites": [["Mg", "2a", 0, 0, 0], ["Mg", "4f", 0.25, 0.25, 0.5], ["Fe", "2b", 0, 0.5, 0], ["O", "4g", 0, 0.2435, 0], ["O", "4i", 0.2446, 0, 0.518]], "relaxed_in": "r²SCAN+U (U = 2.5 eV on Fe)", "starting_structure": "a calculated one from the Alexandria database"}, "values": {"is_altermagnet": false, "largest_spin_moment_within_a_sphere_μB": 3.42}, "ground_state": {"method": "r²SCAN+U", "program": "dft", "energy_above_hull_meV_per_atom": 13, "magnetic_order": "antiferromagnetic"}, "notes_on_the_results": {"notes": ["In the calculated order, spins are opposed in all of the Fe–Fe pairs at 2.99 Å. The real crystal's pattern can be another.", "It isn't an altermagnet, since a translation takes one spin's atoms to the other's, which makes the two spins' bands the same at every k-point. None of the orders that were searched is one.", "The remaining notes are on the crystal's structure and ground state.", "The crystal's relaxation began in space group Cmmm with 8 atoms in the primitive cell, and didn't keep that symmetry.", "The lowest calculated mixture of competing phases rests on the fitted energy of Fe, with which that metal's compounds are usually off by 0.1 eV for each of its atoms, and seldom by over 0.3. Alloys and other metal-rich compounds of Fe are left out in r²SCAN+U, and one of them might lower the mixture."]}}